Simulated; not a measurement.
{"formula": "CsCdAs", "space_group": "P4/nmm", "property": "band gap", "method": {"name": "HSE06, without phonons or spin–orbit coupling, but for the values that name the coupling", "program": "dft", "known_error": "In our tests on 27 semiconductors to which it gave under 1 eV, HSE06 missed the measured gap by 0.2 eV on average."}, "notes": ["In our tests on 16 gaps under 4 eV, HSE06 with the coupling was 0.2 eV narrower than measured on average, and it can be 1 eV narrower in an ionic crystal."], "caution": "The crystal's structure or ground state is in some doubt; see the notes after the results.", "structure": {"origin_choice": 2, "cell": {"a": 4.637, "c": 8.607}, "sites": [["Cs", "2c", 0.25, 0.25, 0.3548], ["Cd", "2a", 0.75, 0.25, 0], ["As", "2c", 0.25, 0.25, 0.8168]], "relaxed_in": "r²SCAN+rVV10", "starting_structure": "a calculated one, made by putting other elements into a structure from the Materials Project or the Crystallography Open Database and relaxing it with the learned potential PET-OMat"}, "values": {"band_gap_eV": 0.8, "gap_type": "indirect", "valence_top_at": "Z", "conduction_bottom_at": "Γ", "least_direct_gap_eV": 0.89, "least_direct_gap_at": "Γ", "band_gap_with_spin_orbit_eV": 0.7}, "ground_state": {"method": "r²SCAN+rVV10", "program": "dft", "energy_above_hull_meV_per_atom": 0, "band_gap_eV": 0.46, "magnetic_order": "none"}, "notes_on_the_results": {"notes": ["The gap with spin–orbit coupling is HSE06's, less the 0.10 eV that the coupling takes from the gap in r²SCAN on this structure.", "The remaining notes are on the crystal's structure and ground state.", "The crystal's strongest bonds, judged by their lengths, formed layers before its relaxation, and now form a three-dimensional network."]}, "run_times": {"this_property": ["HSE06 single point (6 atoms, 72 k-points): 11 s on 16 vCPUs (AMD EPYC).", "r²SCAN single point, 2 runs (6 atoms): 5 s (75 k-points) and 9 s (192 k-points) on 4 vCPUs (Intel Xeon).", "r²SCAN single point with band energies, 6 runs (6 atoms, 128 k-points): from 7 s (bands at 6 k-points) to 14 s (bands at 73 k-points) on 4 vCPUs (Intel Xeon), summing to 49 s.", "r²SCAN+SOC single point with band energies (6 atoms, 72 k-points, with a search for the band edges over many further k-points): 10 s on 16 vCPUs (Intel Xeon).", "Together these used 9.8 vCPU-minutes.", "Of these, the runs added for a study of the band edges with spin–orbit coupling (methods run: r²SCAN, r²SCAN+SOC) used 6.9 vCPU-minutes.", "A calculation may also rest on runs that weren't added for it."]}}